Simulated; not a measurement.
{"formula": "Al4SnO7", "space_group": "Pmn2_1", "property": "point defect", "of": {"defect": "interstitial H"}, "method": {"name": "DD-RSH-CAM supercell at one k-point, with the atoms held where r²SCAN left them after a search in PBEsol, and corrected for its size", "program": "VASP 6.6.1, with our DFT code for the band gap and the permittivities, and pydefect 0.10.1 for the correction", "known_error": "Hydrogen's levels were 0.13 eV from measured ones on average in eight semiconductors, though in wide gaps it came out deep where a shallow state is also seen."}, "notes": ["Charges from +1 to −1 were calculated, in a supercell of 96 atoms whose images lie 10.4 Å apart. There, at one mean-value k-point, away from Γ, VASP relaxed twelve defect structures with PBEsol, and then, with r²SCAN, the best at each charge that the defect held. A relaxation stops, often at its first step in the second functional, once it is predicted to gain under 4 meV more in the first or 8 meV in the second, and that gain is counted. One that runs out of steps may have up to 50 meV left. The size correction (after Kumagai and Oba) uses a static permittivity of 5.7 to 8.5 by axis.", "VASP then ran DD-RSH-CAM on four of the defect's structures and on the perfect cell, with the atoms held. Those are the states that were stable in r²SCAN or might become so, and the hybrid hasn't tested any other charge. The valence-band top is the perfect cell's highest level, moved by r²SCAN's step from its k-point to the true top, and the gap of 6.2 eV is DD-RSH-CAM's by our DFT code. These values leave out spin–orbit coupling, which narrows the ground state's gap by 0.02 eV. DD-RSH-CAM's share of exact exchange falls from 100% at short range to 33% at long range, which is the inverse of the crystal's electronic permittivity, and is half way between at 0.4 Å.", "Only its likeliest places were calculated, so a lower one may have been missed. Only the nearest neighbours are listed, so longer bonds may be left out.", "In our tests on nine oxides of Zn, Cd or main-group metals, DD-RSH-CAM's gap was always wider than the measured one, by 0.7 eV on average. So this gap may be too wide, and levels may lie nearer one edge or both than is given.", "The remaining notes are on the crystal's structure and ground state.", "The gap in r²SCAN is typically 20 to 30% too narrow, by our tests."], "structure": {"cell": {"a": 12.64, "b": 5.177, "c": 4.966}, "sites": [["Al", "4b", 0.1207, 0.1699, 0], ["Al", "4b", 0.2443, 0.6732, 0.0139], ["Sn", "2a", 0, 0.6663, 0.3401], ["O", "2a", 0, 0.3104, 0.1005], ["O", "4b", 0.1237, 0.8375, 0.0835], ["O", "4b", 0.1479, 0.1957, 0.6646], ["O", "4b", 0.2199, 0.3643, 0.1676]], "relaxed_in": "r²SCAN", "starting_structure": "a calculated one from the Alexandria database"}, "values": {"host_band_gap_eV": 6.22, "stable_charges": [1, -1], "transition_levels": [{"charges": "+1/-1", "above_valence_band_eV": 4.42, "below_conduction_band_eV": 1.8}]}, "ground_state": {"method": "r²SCAN", "program": "our DFT code", "energy_above_hull_meV_per_atom": 110, "magnetic_order": "none"}, "notes_on_the_results": {"notes": ["As the Fermi level rises through the gap, the defect's charge goes from +1 to −1. (+1/−1) lies 4.42 eV above the valence-band top and 1.80 eV below the conduction-band bottom. It takes more than one electron at once (negative U), and there the charge 0 lies 0.73 eV higher.", "Counting from the valence-band top, the study from r²SCAN's energies, in HSE06's gap of 4.7 eV, has (+1/−1) at 3.27 eV. That puts (+1/−1) 1.40 eV below HSE06's conduction-band bottom.", "At a charge of +1, it has 1 O at 0.99 Å. At a charge of −1, it has 2 Al at 1.70 to 1.78 Å."]}, "run_times": {"this_property": ["Our DFT code, r²SCAN DFPT permittivity and Born charges with their ground state (24 atoms, 32 k-points, further k-points of its own for the field's response): 15 s on 16 vCPUs (AMD EPYC).", "Our DFT code, RPA@r²SCAN dielectric matrix at one q-point with its ground state (24 atoms, 4 k-points, 1,356 empty bands, 150 eV screening cutoff): 2.0 min on 16 vCPUs (AMD EPYC).", "Our DFT code, DD-RSH-CAM single point (24 atoms, 18 k-points): 99 s on 16 vCPUs (AMD EPYC).", "Our DFT code, DD-RSH-CAM's screened stand-in single point with band energies (24 atoms, 18 k-points, bands at 1 k-point): 72 s on 16 vCPUs (AMD EPYC).", "Our DFT code, r²SCAN single point (24 atoms, 32 k-points): 14 s on 4 vCPUs (AMD EPYC).", "Our DFT code, HSE06 single point with band energies (24 atoms, 18 k-points, bands at 1 k-point): 74 s on 16 vCPUs (AMD EPYC).", "Our DFT code, r²SCAN single point with band energies (24 atoms, 64 k-points, bands at 4 k-points): 19 s on 4 vCPUs (AMD EPYC).", "Our DFT code, r²SCAN DFPT Γ-point phonons, permittivity and Born charges with their ground state (24 atoms, 32 k-points, further k-points of its own for the field's response): 62 s on 16 vCPUs (AMD EPYC).", "pydefect, finite-size charge corrections, 21 runs: 2 to 5 s each on 4 vCPUs (AMD EPYC), summing to 62 s.", "Its runs, timed or not, include those on the perfect crystal, and the semilocal search for the defect's structures."]}}